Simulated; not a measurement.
{"formula": "AcFePuO6", "space_group": "P312", "property": "effective masses", "method": {"name": "r²SCAN+U without spin–orbit coupling or phonons, as the bare bands' conductivity masses, averaged over each edge's carriers at 300 K", "program": "The DFT code and BoltzTraP2 26.3.1"}, "notes": ["A carrier's mass is the harmonic mean over directions.", "The distance to the next band is the least at one k-point, among the states within 0.1 eV of the edge.", "The moments are held in their order, which a real crystal may have lost at 300 K. Another order, even of nearly the same energy, can halve or double a heavy mass.", "Values are capped at 50 mₑ. A heavier mass is only rough, and the interpolation's noise can make it far too light.", "These masses can depend strongly on the U, and with the same U two codes differed by a quarter in one of our tests. Real carriers in such a crystal may hop as small polarons, which are left out.", "In reality an actinide's 5f bands are much changed by spin–orbit coupling and by correlation, which are left out, so the figures for any edge that is made of them are only a rough guide.", "The remaining notes are on the crystal's structure and ground state.", "A partly filled 5f shell has several states in r²SCAN, and a calculation can end in one that is up to 0.1 eV per atom above the lowest, with another gap and another ranking of the magnetic orders.", "r²SCAN puts the filled 5f levels of plutonium too high and the empty ones too low, so the real gap may be much wider than r²SCAN's, as it was by 1.5 to 2 eV in our tests of three dioxides.", "The ground state's two gaps alone don't show whether spin–orbit coupling has inverted the bands.", "With spin–orbit coupling a gap in r²SCAN+U is usually too narrow, unless the bands are inverted, so it needn't be nearer the real one than the gap without.", "r²SCAN+U can choose the wrong magnetic order, or give one to a crystal that really has none."], "caution": "Some of these results are doubtful; see the notes after them.", "values": {"electron_mass_mₑ": 13, "electron_masses_by_direction_mₑ": {"in the ab plane": 8.6, "along c": "over 50"}, "electron_density_of_states_mass_mₑ": 14, "effective_density_of_conduction_states_at_300_K_per_cm3": 1.3e+21, "distance_to_the_next_conduction_band_of_its_spin_eV": 0.0, "hole_mass_mₑ": 13, "hole_masses_by_direction_mₑ": {"in the ab plane": 8.7, "along c": "over 50"}, "hole_density_of_states_mass_mₑ": 12, "effective_density_of_valence_states_at_300_K_per_cm3": 1.1e+21, "distance_to_the_next_valence_band_of_its_spin_eV": 0.68}, "structure": {"cell": {"a": 5.389, "c": 5.405}, "sites": [["Fe", "1a", 0, 0, 0], ["Ac", "1d", "1/3", "2/3", 0.5], ["Pu", "1e", "2/3", "1/3", 0], ["O", "6l", 0.3297, 0.0344, 0.7907]], "relaxed_in": "r²SCAN+U (U = 2.5 eV on Fe)", "starting_structure": "a calculated one from the Alexandria database"}, "ground_state": {"method": "r²SCAN+U", "program": "dft", "energy_above_hull_meV_per_atom": 53, "magnetic_order": "antiferromagnetic", "kind_of_order_is_decided_in_this_method": false}, "notes_on_the_results": {"notes": ["Spin–orbit coupling, which is left out, takes much of r²SCAN+U's gap, so the real masses may be far from these, and even several times lighter.", "Electrons: 8.64 mₑ in the ab plane and over 7900 along c, with a harmonic mean of 13.0. Their density-of-states mass, with all bands and valleys, is 13.8 mₑ. At the edge's own wavevector, the next band of its spin lies 0.09 eV higher. Among the states within 0.1 eV of the edge, that vertical distance falls to zero.", "Holes: 8.66 mₑ in the ab plane and 280 along c, with a harmonic mean of 12.8. Their density-of-states mass, with all bands and valleys, is 12.3 mₑ. At the edge's own wavevector, the next band of its spin lies 0.83 eV lower. Among the states within 0.1 eV of the edge, that vertical distance falls to about 0.68 eV.", "The gap of these bands, 0.86 eV, is well under HSE06's, 2.58, so their edges may be other states than the real ones, or have other shapes.", "The magnetic cell is twice as large as the crystal's primitive cell. That folds the bands, so the next band can be the same one, brought from another wavevector.", "The remaining notes are on the crystal's structure and ground state.", "The ground state's moments on plutonium are the spins alone, without the orbital moments that spin–orbit coupling brings. The real moments on plutonium, and their order, may be quite different, or they may vanish.", "The magnetic order is undecided, since the lowest states are too close to rank with confidence.", "The gap depends on the order: in r²SCAN+U and on the same k-points, another state, with a net moment of 7.0 μB per formula unit, has a gap that is 0.11 eV narrower."], "on_the_method": {"known_error": "We have no test on magnets or on bands as narrow as its electrons' and holes', whose masses depend strongly on the functional and the U, and whose real carriers often hop as small polarons."}}, "run_times": {"this_property": ["r²SCAN+U single point with band energies, 5 runs (18 atoms, 196 k-points, spin-polarised): from 31 s (bands at 2 k-points) to 2.4 min (bands at 320 k-points) on 16 vCPUs (Intel Xeon), summing to 7.3 min.", "BoltzTraP2, band interpolation and Boltzmann transport (18 atoms, 6 bands, 101 irreducible k-points): 3 s on 4 vCPUs (AMD EPYC).", "Together these used 1.9 vCPU-hours."]}}